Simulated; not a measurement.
{"series": "On surfaces of HfF₄, a metal atom takes 3 Me₂amd in exchange for the surface's halide", "what_changes": "the face or the site", "about": "These values are gathered from the members' own records, and the series may have further members that aren't given here. A pair of members is compared in the methods that have both. The methods disagree on it if two put it in opposite orders, each by more than any stated margin, and it's otherwise too close to tell if one is within that margin. Signs are counted likewise. A percentage is null where the mean size is within the margin. Agreement between methods doesn't show that they're right.", "quantities": [{"quantity": "the energy to take up the last ligand from its acid, in eV", "methods_and_checks": ["A model of a step in thermal atomic layer etching. Materials and reagents are varied systematically, so this pair needn't be a known or workable etch. Each value is the energy of its equation's right side less the left, so a large positive one is a very unfavourable step. What isn't in square brackets is a gas. Each gas is the one written molecule, though some would condense or form dimers, as those of Al and Ga do strongly. Plane-wave PAW DFT, with no zero-point terms. Learned potentials proposed the structures, r²SCAN+rVV10 converged them, and any other method is a single point on those. RPBE has no dispersion term, so can put a state that dispersion binds, as it does a large adsorbed molecule, far too high. This sort missed our check against the temperatures at which chlorosilanes and TiCl₄ begin to etch fluoride powders, which tests only an order. Over 17 cases, the energy of an atom's whole removal from one flat face in r²SCAN+rVV10 put 28 of 38 like pairs (74%) in the measured order, where the mark was 75% and chance gives 50%. Those cases rest on seven slabs, and no other ligand or sort of surface was tested. With two or more ligands on the atom, one search alone can miss a far lower form. "], "members": [{"member": "HfF₄(-111)", "note": "[Hf with 2 Me₂amd] + H(Me₂amd) → [Hf with 3 Me₂amd] + HF. Me₂amd is N,N'-dimethylacetamidinate. By a learned potential, the surface with 3 Me₂amd on its Hf atom and 3 F fewer is metastable by about 1.7 eV. This slab ends otherwise than ZrF₄'s of the same face, with two terminal F on the site for one, so their difference isn't the element's.", "r²SCAN+rVV10": 1.27, "HSE06-D3(BJ)": 1.25, "rev-vdW-DF2": 1.24, "RPBE": 2.33, "ωB97M-V": 1.23}, {"member": "HfF₄(100)", "note": "[Hf with 2 Me₂amd] + H(Me₂amd) → [Hf with 3 Me₂amd] + HF. Me₂amd is N,N'-dimethylacetamidinate. By a learned potential, the surface with 3 Me₂amd on its Hf atom and 3 F fewer is metastable by about 0.7 eV.", "r²SCAN+rVV10": 1.0, "HSE06-D3(BJ)": 1.05, "ωB97M-V": 0.83}, {"member": "HfF₄(100) with one added HfF₄ unit", "note": "[Hf with 2 Me₂amd] + H(Me₂amd) → [Hf with 3 Me₂amd] + HF. It starts from a rebuilt surface, 0.09 eV below the prepared one in r²SCAN+rVV10, in which the Hf atom has 6 F as neighbours. HSE06-D3(BJ), rev-vdW-DF2 and above all RPBE put the prepared surface below the rebuilt one, which shifts their values wherever only one side is rebuilt. With 3 Me₂amd, the Hf atom has moved 2.3 Å from its place in the rebuilt surface, and is already partly removed. Me₂amd is N,N'-dimethylacetamidinate.", "r²SCAN+rVV10": 0.34, "HSE06-D3(BJ)": 0.29, "rev-vdW-DF2": 0.39, "RPBE": 1.34, "ωB97M-V": 0.2}, {"member": "amorphous HfF₄", "note": "[Hf with 2 Me₂amd] + H(Me₂amd) → [Hf with 3 Me₂amd] + HF. With 3 Me₂amd, the Hf atom has moved 3.3 Å from its site, and is already partly removed. Me₂amd is N,N'-dimethylacetamidinate. By a learned potential, the surface with 3 Me₂amd on its Hf atom and 3 F fewer is metastable by about 0.9 eV. Its own record lists a doubt.", "HSE06-D3(BJ)": 0.92, "rev-vdW-DF2": 0.78, "RPBE": 0.67, "ωB97M-V": 1.0}]}, {"quantity": "the energy for the atom to leave with its ligands, in eV", "methods_and_checks": ["A model of a step in thermal atomic layer etching. Materials and reagents are varied systematically, so this pair needn't be a known or workable etch. Each value is the energy of its equation's right side less the left, so a large positive one is a very unfavourable step. What isn't in square brackets is a gas. Each gas is the one written molecule, though some would condense or form dimers, as those of Al and Ga do strongly. Plane-wave PAW DFT, with no zero-point terms. Learned potentials proposed the structures, r²SCAN+rVV10 converged them, and any other method is a single point on those. RPBE has no dispersion term, so can put a state that dispersion binds, as it does a large adsorbed molecule, far too high. This sort missed our check against the temperatures at which chlorosilanes and TiCl₄ begin to etch fluoride powders, which tests only an order. Over 17 cases, the energy of an atom's whole removal from one flat face in r²SCAN+rVV10 put 28 of 38 like pairs (74%) in the measured order, where the mark was 75% and chance gives 50%. Those cases rest on seven slabs, and no other ligand or sort of surface was tested. With two or more ligands on the atom, one search alone can miss a far lower form. "], "members": [{"member": "HfF₄(-111)", "note": "[Hf with 3 Me₂amd] → [vacancy] + HfF(Me₂amd)₃. By a learned potential, the surface with 3 Me₂amd on its Hf atom and 3 F fewer is metastable by about 1.7 eV. This slab ends otherwise than ZrF₄'s of the same face, with two terminal F on the site for one, so their difference isn't the element's.", "r²SCAN+rVV10": 3.54, "HSE06-D3(BJ)": 3.38, "rev-vdW-DF2": 2.8, "RPBE": -0.34, "ωB97M-V": 3.55}, {"member": "HfF₄(100)", "note": "[Hf with 3 Me₂amd] → [vacancy] + HfF(Me₂amd)₃. By a learned potential, the surface with 3 Me₂amd on its Hf atom and 3 F fewer is metastable by about 0.7 eV.", "r²SCAN+rVV10": 4.34, "HSE06-D3(BJ)": 3.65, "ωB97M-V": 4.49}, {"member": "HfF₄(100) with one added HfF₄ unit", "note": "[Hf with 3 Me₂amd] → [vacancy] + HfF(Me₂amd)₃. It starts from a rebuilt surface, 0.09 eV below the prepared one in r²SCAN+rVV10, in which the Hf atom has 6 F as neighbours. HSE06-D3(BJ), rev-vdW-DF2 and above all RPBE put the prepared surface below the rebuilt one, which shifts their values wherever only one side is rebuilt. With 3 Me₂amd, the Hf atom has moved 2.3 Å from its place in the rebuilt surface, and is already partly removed.", "r²SCAN+rVV10": 3.83, "HSE06-D3(BJ)": 3.58, "rev-vdW-DF2": 3.03, "RPBE": 0.15, "ωB97M-V": 4.0}, {"member": "amorphous HfF₄", "note": "[Hf with 3 Me₂amd] → [vacancy] + HfF(Me₂amd)₃. With 3 Me₂amd, the Hf atom has moved 3.3 Å from its site, and is already partly removed. By a learned potential, the surface with 3 Me₂amd on its Hf atom and 3 F fewer is metastable by about 0.9 eV. Its own record lists a doubt.", "r²SCAN+rVV10": 3.05, "HSE06-D3(BJ)": 2.9, "rev-vdW-DF2": 2.41, "ωB97M-V": 3.18}]}, {"quantity": "the energy of the whole removal from this site, in eV", "methods_and_checks": ["A model of a step in thermal atomic layer etching. Materials and reagents are varied systematically, so this pair needn't be a known or workable etch. Each value is the energy of its equation's right side less the left, so a large positive one is a very unfavourable step. What isn't in square brackets is a gas. Each gas is the one written molecule, though some would condense or form dimers, as those of Al and Ga do strongly. Plane-wave PAW DFT, with no zero-point terms. Learned potentials proposed the structures, r²SCAN+rVV10 converged them, and any other method is a single point on those. RPBE has no dispersion term, so can put a state that dispersion binds, as it does a large adsorbed molecule, far too high. This sort missed our check against the temperatures at which chlorosilanes and TiCl₄ begin to etch fluoride powders, which tests only an order. Over 17 cases, the energy of an atom's whole removal from one flat face in r²SCAN+rVV10 put 28 of 38 like pairs (74%) in the measured order, where the mark was 75% and chance gives 50%. Those cases rest on seven slabs, and no other ligand or sort of surface was tested. With two or more ligands on the atom, one search alone can miss a far lower form. "], "members": [{"member": "HfF₄(-111)", "note": "[surface] + 3 H(Me₂amd) → [vacancy] + HfF(Me₂amd)₃ + 3 HF. This slab ends otherwise than ZrF₄'s of the same face, with two terminal F on the site for one, so their difference isn't the element's.", "r²SCAN+rVV10": 4.2, "HSE06-D3(BJ)": 3.92, "rev-vdW-DF2": 3.66, "RPBE": 3.55, "ωB97M-V": 4.04}, {"member": "HfF₄(100)", "note": "[surface] + 3 H(Me₂amd) → [vacancy] + HfF(Me₂amd)₃ + 3 HF.", "r²SCAN+rVV10": 4.89, "HSE06-D3(BJ)": 4.35, "rev-vdW-DF2": 4.01, "RPBE": 3.19, "ωB97M-V": 4.77}, {"member": "HfF₄(100) with one added HfF₄ unit", "note": "[surface] + 3 H(Me₂amd) → [vacancy] + HfF(Me₂amd)₃ + 3 HF. It starts from a rebuilt surface, 0.09 eV below the prepared one in r²SCAN+rVV10, in which the Hf atom has 6 F as neighbours. HSE06-D3(BJ), rev-vdW-DF2 and above all RPBE put the prepared surface below the rebuilt one, which shifts their values wherever only one side is rebuilt.", "r²SCAN+rVV10": 3.45, "HSE06-D3(BJ)": 2.73, "rev-vdW-DF2": 2.58, "ωB97M-V": 3.35}, {"member": "amorphous HfF₄", "note": "[surface] + 3 H(Me₂amd) → [vacancy] + HfF(Me₂amd)₃ + 3 HF. Its own record lists a doubt.", "r²SCAN+rVV10": 4.24, "HSE06-D3(BJ)": 3.85, "rev-vdW-DF2": 3.54, "RPBE": 3.1, "ωB97M-V": 4.14}]}]}